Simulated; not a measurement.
{"formula": "Y3Ir7Si4", "space_group": "C2/m", "property": "plasma frequency and Fermi velocity", "method": {"name": "r²SCAN", "program": "The DFT code and BoltzTraP2 26.3.1", "known_error": "In our tests on 28 metals, its plasma frequencies missed the measured ones by 13% in the median and were mostly too high, most of all in the magnets Fe and FeSn, at 1.7 and 2.6 times the measured."}, "notes": ["BoltzTraP2 interpolated the bands from 1840 irreducible k-points. The sums over the Fermi surface are at 300 K, without spin–orbit coupling. The plasma frequency is Drude's, unscreened. All electrons are taken to have one mean free path λ, which isn't calculated. Correlations that make electrons heavier are left out."], "structure": {"cell": {"a": 14.998, "b": 4.002, "c": 9.182, "beta": 124.49}, "sites": [["Y", "2a", 0, 0, 0], ["Y", "4i", 0.3273, 0, 0.3308], ["Ir", "2c", 0, 0, 0.5], ["Ir", "4i", 0.1629, 0, 0.4214], ["Ir", "4i", 0.3057, 0, 0.9548], ["Ir", "4i", 0.4953, 0, 0.7258], ["Si", "4i", 0.1139, 0, 0.834], ["Si", "4i", 0.3325, 0, 0.7193]], "relaxed_in": "r²SCAN", "starting_structure": "a calculated one from the Alexandria database"}, "values": {"plasma_frequency_eV": 2.58, "rms_fermi_velocity_1e5_m_per_s": 3.48, "resistivity_times_mean_free_path_1e-16_ohm_m2": 28.8, "lowest_plasma_frequency_eV": 1.75, "highest_plasma_frequency_eV": 3.16, "resistivity_times_mean_free_path_along_best_axis_1e-16_ohm_m2": 21.1, "resistivity_times_mean_free_path_along_worst_axis_1e-16_ohm_m2": 52.8}, "ground_state": {"method": "r²SCAN", "program": "dft", "energy_above_hull_meV_per_atom": 67, "magnetic_order": "none"}, "notes_on_the_results": {"notes": ["The plasma frequency is 3.16 eV along b, 2.63 at 4° from a and 1.75 at 4° from the normal to the ab plane, with a root mean square of 2.58. On their own k-mesh, these sums have 0.34 states per eV and atom at the Fermi level.", "The resistivity times λ is 21.1 × 10⁻¹⁶ Ω m² along b, 26.4 at 3° from a and 52.8 at 3° from the normal to the ab plane, with a harmonic mean of 28.8."]}, "run_times": {"this_property": ["r²SCAN single point with band energies, 8 runs (14 atoms, 225 k-points): from 15 s (bands at 104 k-points) to 36 s (bands at 920 k-points) on 16 vCPUs (AMD EPYC), summing to 3.6 min.", "BoltzTraP2, band interpolation and Boltzmann transport, 4 runs (14 atoms, 6 bands): from 3 s (104 irreducible k-points) to 13 s (1,840 irreducible k-points) on 4 vCPUs (AMD EPYC), summing to 23 s.", "Together these used 60 vCPU-minutes."]}}